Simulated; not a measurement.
{"formula": "Na3VB6O13", "space_group": "P2_12_12_1", "property": "relaxed structure and ground state", "method": {"name": "BEEF-vdW", "program": "VASP 6.6.1", "in_general": "The crystal is relaxed with density functional theory in VASP, a plane-wave PAW code, using BEEF-vdW, a nonlocal van der Waals functional that was trained on molecules, solids and surfaces, with spin. DFT starts from a learned potential's guess (PET-MAD or PET-OMat) where that lies near the starting structure, and from the starting structure too where the guess goes far. A few collinear magnetic orders are tried wherever a moment survives, and the relaxation keeps the starting symmetry unless such an order lowers it. All this is at 0 K, for perfectly ordered crystals, without zero-point energy, spin–orbit coupling or a Hubbard U. VASP gives the energies, forces and stresses, and our own optimiser moves the atoms and the cell, with the stress corrected for the finite cutoff."}, "values": {"volume_Å3_per_atom": 11.23, "density_g_per_cm3": 2.53, "formation_energy_eV_per_atom": -2.374, "band_gap_eV": 3.46, "least_direct_gap_eV": 3.46, "magnetic_order": "none"}, "structure": {"cell": {"a": 7.773, "b": 10.348, "c": 12.845}, "sites": [["Na", "4a", 0.1287, 0.0004, 0.0251], ["Na", "4a", 0.2302, 0.2945, 0.2592], ["Na", "4a", 0.2302, 0.7271, 0.2576], ["V", "4a", 0.0491, 0.9812, 0.7457], ["B", "4a", 0.0236, 0.6298, 0.0744], ["B", "4a", 0.0249, 0.371, 0.0742], ["B", "4a", 0.097, 0.0017, 0.2787], ["B", "4a", 0.2058, 0.2769, 0.5037], ["B", "4a", 0.2114, 0.7244, 0.5003], ["B", "4a", 0.2149, 0.5021, 0.9399], ["O", "4a", 0.0193, 0.8295, 0.7827], ["O", "4a", 0.0355, 0.117, 0.316], ["O", "4a", 0.0364, 0.0729, 0.8506], ["O", "4a", 0.0365, 0.8863, 0.317], ["O", "4a", 0.118, 0.8364, 0.4938], ["O", "4a", 0.0979, 0.5004, 0.0363], ["O", "4a", 0.1238, 0.161, 0.491], ["O", "4a", 0.1156, 0.5254, 0.8439], ["O", "4a", 0.1631, 0.3882, 0.4496], ["O", "4a", 0.1584, 0.7259, 0.0725], ["O", "4a", 0.1627, 0.2766, 0.0757], ["O", "4a", 0.1904, 0.6211, 0.4326], ["O", "4a", 0.2225, 0.0005, 0.2022]], "relaxed_in": "BEEF-vdW", "starting_structure": "a measured one from the Crystallography Open Database", "before_relaxation": {"space_group": "P2_12_12_1", "cell": {"a": 7.736, "b": 10.188, "c": 12.57}, "sites": [["Na", "4a", 0.1306, 0.0018, 0.0246], ["Na", "4a", 0.2315, 0.2884, 0.2622], ["Na", "4a", 0.236, 0.721, 0.2615], ["V", "4a", 0.0479, 0.9927, 0.7483], ["B", "4a", 0.0315, 0.6298, 0.0751], ["B", "4a", 0.0324, 0.3701, 0.0746], ["B", "4a", 0.096, 0.0005, 0.2776], ["B", "4a", 0.1987, 0.2742, 0.5053], ["B", "4a", 0.1994, 0.726, 0.5051], ["B", "4a", 0.225, 0.5015, 0.9411], ["O", "4a", 0.0269, 0.8519, 0.8116], ["O", "4a", 0.0315, 0.117, 0.3147], ["O", "4a", 0.0365, 0.1083, 0.8386], ["O", "4a", 0.0358, 0.884, 0.3163], ["O", "4a", 0.108, 0.8393, 0.4981], ["O", "4a", 0.11, 0.4998, 0.0392], ["O", "4a", 0.1118, 0.1585, 0.4954], ["O", "4a", 0.124, 0.5103, 0.8428], ["O", "4a", 0.1614, 0.3841, 0.4459], ["O", "4a", 0.1652, 0.7283, 0.0754], ["O", "4a", 0.1669, 0.2728, 0.077], ["O", "4a", 0.1709, 0.6195, 0.4392], ["O", "4a", 0.2247, 0.0007, 0.2017]]}}, "measured": ["The calculation began from the structure of COD 4502270 (Fan et al., Crystal Growth & Design, 2009, doi:10.1021/cg900877h)."], "notes_on_the_results": {"notes": ["Relaxed Na₃VB₆O₁₃: space group P2_12_12_1, 92 atoms in the primitive cell, 11.23 Å³ per atom, 2.53 g/cm³", "Neighbours: Na1 has 8 O at 2.39 to 2.94 Å. Na2 has 8 O (6 at 2.35 to 2.68 and 2 at 3.09 to 3.13 Å) [1 more O at 3.38 Å]. Na3 has 8 O (5 at 2.36 to 2.54 and 3 at 2.92 to 3.08 Å) [1 more O at 3.35 Å]. V has 4 O at 1.65 to 1.87 Å [VO₄ tetrahedron, uneven bonds, angles 104 to 118°]. B1, B2 and B6 have 4 O at 1.45 to 1.54 Å. B3, B4 and B5 have 3 O at 1.37 to 1.39 Å. O1 has 1 V at 1.66 Å and 2 Na at 2.35 and 2.38 Å. O2, O4 and O9 have 2 B at 1.37 to 1.49 Å (121 to 123° apart) and 2 Na at 2.36 to 2.68 Å. O3 has 1 V at 1.65 Å and 3 Na (1 at 2.47, 1 at 3.00 and 1 at 3.09 Å). O5 and O7 have 2 B at 1.37 to 1.46 Å (129 to 130° apart) and 1 Na at 2.59 to 2.63 Å. O6 has 3 B (1 at 1.53 and 2 at 1.54 Å). O8 and O13 have 1 B at 1.38 to 1.47 Å, 1 V at 1.78 to 1.87 Å (B–O–V 117 to 151°) and 2 Na (1 at 2.39 to 2.47 and 1 at 2.92 to 3.08 Å). O10, O11 and O12 have 2 B at 1.38 to 1.47 Å (121 to 125° apart) and 2 Na (1 at 2.42 to 2.52 and 1 at 2.83 to 2.94 Å). The shortest Na–B distance is 2.97 Å, Na–V 3.29 Å and Na–Na 3.65 Å.", "DFT ends in this structure both from the starting structure and from a learned potential's guess.", "Formation energy: −2.374 eV per atom, from bcc Na (space group Im-3m), bcc V (space group Im-3m), α-rhombohedral B (space group R-3m) and O₂ molecules.", "Magnetism: no moments survive from a start with parallel spins.", "Band gap (BEEF-vdW): 3.46 eV, direct, at Γ."]}, "run_times": {"this_calculation": ["The learned potential PET-OMat, first guess at the structure, which DFT may not use (92 atoms): 46 s on 4 vCPUs (AMD EPYC).", "VASP, BEEF-vdW single point, 3 runs (92 atoms): from 13 min (8 k-points, spin-polarised, light settings) to 21 min (24 k-points) on 32 vCPUs, summing to 52 min.", "The learned potential PET-OMat, finite-difference Hessian to precondition DFT's relaxation, 2 runs (92 atoms): 45 to 62 s each on 4 vCPUs (AMD EPYC).", "VASP, BEEF-vdW relaxation, 2 runs (92 atoms): 44 min (8 k-points, 5 steps) and 58 min (4 k-points, 11 steps) on 32 vCPUs (AMD EPYC).", "VASP, BEEF-vdW single point with band energies (92 atoms, 12 k-points, bands at 32 k-points): 46 min on 32 vCPUs (AMD EPYC).", "Together these used 107 vCPU-hours."]}}